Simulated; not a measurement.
{"formula": "Sc5Mg2Rh2Pd", "space_group": "P4/mbm", "property": "Bader charges", "method": {"name": "r²SCAN, with Bader's analysis of the density", "program": "our DFT code", "known_error": "In our tests on over 100 crystals, our DFT code's and VASP's mean charges of an element differed by 0.01 e in the median, and by about 0.3 e at most, in perchlorates, where our DFT code's match a calculation with all the electrons."}, "notes": ["A Bader charge is not an oxidation state: in a salt it's usually smaller, and in an alloy it also counts how the atoms share the space.", "Our own script averages the atoms' charges, and gives any maximum of the density on a bond between two like atoms of a non-metal or metalloid to those atoms.", "Electrons between the atoms, as in an electride, count as an atom's unless the density has a maximum there."], "values": {"mean_charges_e": {"Sc": 1.37, "Mg": 0.63, "Rh": -2.94, "Pd": -2.24}, "mean_basin_volumes_Å3": {"Sc": 13.4, "Mg": 16.3, "Rh": 36.4, "Pd": 32.9}}, "structure": {"cell": {"a": 11.071, "c": 3.348}, "sites": [["Sc", "2c", 0, 0.5, 0.5], ["Sc", "8j", 0.0678, 0.1983, 0.5], ["Mg", "4g", 0.1763, 0.6763, 0], ["Rh", "4g", 0.3669, 0.8669, 0], ["Pd", "2a", 0, 0, 0]], "relaxed_in": "r²SCAN", "starting_structure": "a calculated one from the Alexandria database"}, "ground_state": {"method": "r²SCAN", "program": "our DFT code", "energy_above_hull_meV_per_atom": 57, "magnetic_order": "none"}, "run_times": {"this_property": ["Our DFT code, r²SCAN single point with Bader charges (20 atoms, 256 k-points): 18 s on 16 vCPUs (AMD EPYC)."]}}